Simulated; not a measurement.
{"formula": "K3TmBi2S6", "space_group": "C2/m", "property": "orbital make-up of the electronic states", "method": {"name": "r²SCAN+rVV10, with Löwdin's projections of the states", "program": "our DFT code", "known_error": "In our tests on 61 crystals, our DFT code and VASP agreed within 0.05 eV on a centre and 1 point on a share nine times in ten, but another choice of orbitals often changes a share by 10 to 60% of itself, and typically moves a centre by 0.1 eV, or by 0.3 for an early metal's d and 0.7 for a metal's p."}, "notes": ["Our DFT code projects the states on free atoms' orbitals, made orthogonal by Löwdin's method, and our own script averages over energy, so counts and shares are approximate.", "A shell's centre is the mean energy of the middle 80% of its filled states, over all its element's atoms, and its marks are the means around their 10% and 90% points. Its count includes its share of the bonds, so a formally empty shell has one too.", "Energies are from the valence-band top, and states are counted down to −17 eV. A shell may have gaps between its marks, so its centre is a mean and needn't be a level. Weight in a distant band can pull a mark far out, and the centre too.", "The shares of the highest filled and the lowest empty state are means over any states that are degenerate with them. Those within 0.3 eV can differ, since a flatter band nearby can outweigh that state.", "The rest of the states lies in shells that aren't named, such as most elements' outer s, or in no orbital, as between the atoms. Most metals' empty p shells aren't projected on, so their neighbours' counts and shares take in part of that weight.", "The d shell of Tm is wide enough to take in part of the neighbours' states, so its weight in the filled states can be too high.", "These states are calculated without spin–orbit coupling, which would split Bi 6p.", "The remaining notes are on the crystal's structure and ground state.", "Tm is calculated as trivalent, with its 4f electrons held in the core, so their moment and levels are left out. Its PAW file is pslibrary's, regenerated with an added f projector that was set by agreement with VASP.", "Tm's empty 4f level may really lie below the conduction band, and narrow the gap.", "Without spin–orbit coupling, the gap in r²SCAN+rVV10 of a compound of Pb, Bi or Po can be far wider than the real one, as it is in PbTe and Bi₂Te₃.", "With spin–orbit coupling a gap in r²SCAN+rVV10 is usually too narrow, so it needn't be nearer the real one than the gap without.", "The ground state's values with spin–orbit coupling are our DFT code's without it, plus the changes that VASP finds in r²SCAN, since our DFT code can't add it with our PAW files that hold 4f electrons in the core."], "caution": "The crystal's structure or ground state is in some doubt; see the notes after the results.", "values": {"filled_shells": {"K 3p": {"electrons_per_atom": 6.0, "centre_eV": -13.06, "lower_mark_eV": -13.3, "upper_mark_eV": -12.6}, "Tm 5d": {"electrons_per_atom": 1.8, "centre_eV": null, "lower_mark_eV": null, "upper_mark_eV": -0.8}, "Bi 6s": {"electrons_per_atom": 2.0, "centre_eV": -9.46, "lower_mark_eV": -13.0, "upper_mark_eV": -2.1}, "Bi 6p": {"electrons_per_atom": 2.1, "centre_eV": null, "lower_mark_eV": null, "upper_mark_eV": -2.2}, "S 3p": {"electrons_per_atom": 4.9, "centre_eV": -1.75, "lower_mark_eV": -3.5, "upper_mark_eV": -0.6}}, "shares_within_0.3_eV_of_the_valence_band_top_percent": {"S 3p": 82, "Bi 6s": 13, "Tm 5d": 2, "Bi 6p": 1, "the rest": 3}, "shares_within_0.3_eV_of_the_conduction_band_bottom_percent": {"Bi 6p": 59, "S 3p": 19, "Tm 5d": 1, "the rest": 21}, "shares_of_the_highest_filled_state_percent": {"S 3p": 85, "Bi 6s": 13, "the rest": 2}, "shares_of_the_lowest_empty_state_percent": {"Bi 6p": 58, "S 3p": 17, "the rest": 25}}, "structure": {"cell": {"a": 7.048, "b": 12.204, "c": 7.647, "beta": 107.9}, "sites": [["K", "2a", 0, 0, 0], ["K", "4g", 0, 0.3296, 0], ["Tm", "2d", 0, 0.5, 0.5], ["Bi", "4h", 0, 0.1662, 0.5], ["S", "4i", 0.2482, 0, 0.7095], ["S", "8j", 0.2303, 0.3391, 0.7084]], "relaxed_in": "r²SCAN+rVV10", "starting_structure": "a calculated one from the Alexandria database"}, "ground_state": {"method": "r²SCAN+rVV10", "program": "our DFT code", "energy_above_hull_meV_per_atom": 0, "magnetic_order_without_4f_moments": "none"}, "notes_on_the_results": {"notes": ["Part of Tm 5d lies far down, among the s bands, which pull its lower mark down to −11.8 eV, and can pull its centre too, which comes out at −3.50 eV, so neither is given as a value.", "Part of Bi 6p lies far down, among the s bands, which pull its lower mark down to −11.7 eV, and can pull its centre too, which comes out at −3.99 eV, so neither is given as a value.", "The highest energy at which K 3p holds most of the states is −12.66 eV, with no empty range between that and the next filled states.", "The remaining notes are on the crystal's structure and ground state.", "The ground state's band edges weren't searched for again with spin–orbit coupling, so its gap with that may be too wide."]}, "run_times": {"this_property": ["Our DFT code, r²SCAN+rVV10 single point with density of states (12 atoms, 100 k-points, 800-point k-mesh for the density of states): 27 s on 16 vCPUs (AMD EPYC)."]}}